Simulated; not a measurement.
{"formula": "C15H12ClF2N3O3", "space_group": "P-1", "property": "Bader charges", "method": {"name": "r²SCAN+rVV10, with Bader's analysis of the density", "program": "our DFT code", "known_error": "In our tests on over 100 crystals, our DFT code's and VASP's mean charges of an element differed by 0.01 e in the median, and by about 0.3 e at most, in perchlorates, where our DFT code's match a calculation with all the electrons."}, "notes": ["Sites are numbered by element in the order of the structure's list, and are given only where an element's atoms differ by 0.05 e or more.", "A Bader charge is not an oxidation state: in a salt it's usually smaller, and in an alloy it also counts how the atoms share the space.", "Our own script averages the atoms' charges, and gives any maximum of the density on a bond between two like atoms of a non-metal or metalloid to those atoms."], "caution": "The crystal's structure or ground state is in some doubt; see the notes after the results.", "structure": {"cell": {"a": 8.503, "b": 9.258, "c": 9.911, "alpha": 115.69, "beta": 101.83, "gamma": 97.21}, "sites": [["C", "2i", 0.0259, 0.2781, 0.0028], ["C", "2i", 0.0994, 0.9689, 0.245], ["C", "2i", 0.1046, 0.2521, 0.7687], ["C", "2i", 0.1758, 0.5068, 0.2603], ["C", "2i", 0.2046, 0.4234, 0.8616], ["C", "2i", 0.2305, 0.503, 0.0261], ["C", "2i", 0.2384, 0.455, 0.6263], ["C", "2i", 0.2875, 0.5079, 0.8002], ["C", "2i", 0.3453, 0.0535, 0.8763], ["C", "2i", 0.3427, 0.913, 0.5638], ["C", "2i", 0.3533, 0.1264, 0.0356], ["C", "2i", 0.4147, 0.6537, 0.9027], ["C", "2i", 0.4285, 0.7199, 0.0662], ["C", "2i", 0.4527, 0.1276, 0.8249], ["C", "2i", 0.4712, 0.2671, 0.1449], ["H", "2i", 0.0584, 0.0461, 0.1939], ["H", "2i", 0.0937, 0.0194, 0.3646], ["H", "2i", 0.0968, 0.4286, 0.2877], ["H", "2i", 0.1516, 0.6293, 0.3046], ["H", "2i", 0.2255, 0.9613, 0.241], ["H", "2i", 0.2146, 0.9228, 0.5555], ["H", "2i", 0.2534, 0.9394, 0.7954], ["H", "2i", 0.2639, 0.0667, 0.0706], ["H", "2i", 0.3059, 0.5199, 0.3127], ["H", "2i", 0.3656, 0.8177, 0.5967], ["H", "2i", 0.3684, 0.8844, 0.4531], ["H", "2i", 0.4733, 0.3191, 0.2661], ["O", "2i", 0.0551, 0.7849, 0.9394], ["O", "2i", 0.1072, 0.1598, 0.6372], ["O", "2i", 0.4557, 0.0677, 0.6758], ["N", "2i", 0.0094, 0.1976, 0.8437], ["N", "2i", 0.1401, 0.4287, 0.0904], ["N", "2i", 0.3331, 0.6475, 0.1235], ["Cl", "2i", 0.3651, 0.3302, 0.5282], ["F", "2i", 0.0789, 0.3763, 0.5524], ["F", "2i", 0.256, 0.5904, 0.6047]], "relaxed_in": "r²SCAN+rVV10", "starting_structure": "a measured one from the Crystallography Open Database"}, "values": {"mean_charges_e": {"C": 0.54, "H": 0.07, "O": -1.19, "N": -1.29, "Cl": -0.19, "F": -0.67}, "charges_of_unlike_sites_e": {"C1": 1.94, "C2": 0.29, "C3": 1.49, "C4": 0.32, "C5": 0.01, "C6": 1.1, "C7": 1.4, "C8": 0.02, "C9": -0.01, "C10": 0.41, "C11": -0.02, "C12": 0.01, "C13": 0.57, "C14": 0.57, "C15": -0.02, "H1": 0.07, "H2": 0.12, "H3": 0.09, "H4": 0.05, "H5": 0.06, "H6": 0.08, "H7": 0.08, "H8": 0.09, "H9": 0.07, "H10": 0.03, "H11": 0.1, "H12": 0.06, "O1": -1.23, "O2": -1.19, "O3": -1.15}, "mean_basin_volumes_Å3": {"C": 8.1, "H": 5.9, "O": 15.4, "N": 12.0, "Cl": 28.2, "F": 13.9}}, "ground_state": {"method": "r²SCAN+rVV10", "program": "our DFT code", "energy_above_hull_meV_per_atom": 287, "magnetic_order": "none"}, "notes_on_the_results": {"notes": ["The remaining notes are on the crystal's structure and ground state.", "In our tests on crystals of molecules, so narrow a gap in r²SCAN+rVV10 was typically 25 to 40% narrower than HSE06's, which may itself be too narrow."]}, "run_times": {"this_property": ["Our DFT code, r²SCAN+rVV10 single point with Bader charges (72 atoms, 64 k-points): 33 s on 16 vCPUs (AMD EPYC)."]}}